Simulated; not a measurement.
{"formula": "Ti3Cu4Ge4", "space_group": "Immm", "property": "orbital make-up of the electronic states", "method": {"name": "r²SCAN, with Löwdin's projections of the states", "program": "our DFT code", "known_error": "In our tests on 61 crystals, our DFT code and VASP agreed within 0.05 eV on a centre and 1 point on a share nine times in ten, but another choice of orbitals often changes a share by 10 to 60% of itself, and typically moves a centre by 0.1 eV, or by 0.3 for an early metal's d and 0.7 for a metal's p."}, "notes": ["Our DFT code projects the states on free atoms' orbitals, made orthogonal by Löwdin's method, and our own script averages over energy, so counts and shares are approximate.", "A shell's centre is the mean energy of the middle 80% of its filled states, over all its element's atoms, and its marks are the means around their 10% and 90% points. Its count includes its share of the bonds, so a formally empty shell has one too.", "Energies are from the Fermi level, and states are counted down to −12 eV, or −17 for Ti 3d, Ge 4s and Ge 4p. A shell may have gaps between its marks, so its centre is a mean and needn't be a level. Weight in a distant band can pull a mark far out, and the centre too.", "Densities of states are of both spins, and are converged to about 5%, except beside narrow peaks and in dips. Those at the Fermi level are averaged over about 0.1 eV, so beside a steep edge they take in its tail.", "The rest of the states lies in shells that aren't named, such as most elements' outer s, or in no orbital, as between the atoms. Most metals' empty p shells aren't projected on, so their neighbours' counts and shares take in part of that weight."], "caution": "The crystal's structure or ground state is in some doubt; see the notes after the results.", "structure": {"cell": {"a": 3.839, "b": 6.533, "c": 12.723}, "sites": [["Ti", "2a", 0, 0, 0], ["Ti", "4j", 0.5, 0, 0.3827], ["Cu", "8l", 0, 0.3038, 0.3249], ["Ge", "4h", 0, 0.2007, 0.5], ["Ge", "4i", 0, 0, 0.2176]], "relaxed_in": "r²SCAN", "starting_structure": "a calculated one from the Alexandria database"}, "values": {"filled_shells": {"Ti 3d": {"electrons_per_atom": 3.0, "centre_eV": -1.89, "lower_mark_eV": -5.6, "upper_mark_eV": -0.3}, "Cu 3d": {"electrons_per_atom": 9.7, "centre_eV": -4.08, "lower_mark_eV": -5.3, "upper_mark_eV": -2.8}, "Ge 4s": {"electrons_per_atom": 1.4, "centre_eV": -9.77, "lower_mark_eV": -11.5, "upper_mark_eV": -4.5}, "Ge 4p": {"electrons_per_atom": 3.4, "centre_eV": -3.91, "lower_mark_eV": -6.8, "upper_mark_eV": -1.3}}, "states_at_the_fermi_level_per_eV_per_atom": 0.37, "mean_states_per_eV_per_atom_in_ranges_from_the_fermi_level": {"−1.5 to 0 eV": 0.44, "−0.3 to 0 eV": 0.42, "0 to 0.3 eV": 0.43, "0 to 1.5 eV": 0.69}, "shares_at_the_fermi_level_percent": {"Ti 3d": 73, "Ge 4p": 13, "Cu 3d": 7, "Ge 4s": 1, "the rest": 6}, "states_at_the_fermi_level_per_eV_per_atom_of_its_element": {"Ti 3d": 0.99, "Cu 3d": 0.076, "Ge 4s": 0.01, "Ge 4p": 0.13}}, "ground_state": {"method": "r²SCAN", "program": "our DFT code", "energy_above_hull_meV_per_atom": 68, "magnetic_order": "ferromagnetic"}, "notes_on_the_results": {"notes": ["Within 1.5 eV of the Fermi level the density of states, per eV and atom and averaged over about 0.1 eV, is highest (0.98) at +1.35 eV. Within 1.5 eV of the Fermi level it is lowest (0.33) at −0.70 eV.", "The remaining notes are on the crystal's structure and ground state.", "DFT often gives a metal weak moments that the real one lacks, so this one's may not be real."]}, "run_times": {"this_property": ["Our DFT code, r²SCAN single point with density of states (11 atoms, 10×10×10 k-mesh, 18×18×18 k-mesh for the density of states, spin-polarised): 4.0 min on 16 vCPUs (Intel Xeon)."]}}